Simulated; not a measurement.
{"formula": "Fr4CuSb2Cl12", "space_group": "C2/m", "property": "electric field gradients and quadrupole couplings", "method": {"name": "r²SCAN+rVV10", "program": "dft", "known_error": "In our tests on 74 crystals, none a known magnet or with a U, 83 quadrupole couplings lay typically 10% from the measured ones, but small ones can be far off, and in four salts with nearly degenerate d orbitals Fe's Mössbauer splittings were mostly 1.6 to 3 times too large."}, "notes": ["The gradients are for atoms at rest. Vzz is the tensor's principal value of largest size. A coupling is the size of eQVzz/h, for the isotope's tabulated quadrupole moment Q (Stone, IAEA, INDC(NDS)-0833, 2021). A site's number counts its element's sites in the structure's order.", "Spin–orbit coupling is left out, which can move the gradients at and beside Sb. In our tests it moved some heavy elements' by next to nothing, and Bi's in Bi₂Se₃ by over half.", "We haven't compared a gradient at Fr1 and Fr2 with measurement, so the known error doesn't cover it.", "The gradients are those of the magnetic state, whose order, uneven filling of the orbitals or slight distortion can give a site a gradient or an asymmetry that the structure's symmetry forbids. Where it makes a site's atoms differ, the largest is given. An NQR line leaves out the hyperfine field of that order, which would split it.", "The remaining notes are on the crystal's structure and ground state.", "Nearly all the compounds of Fr from which the hull is built are copies of like elements' compounds, so a missing competing phase is likelier than usual.", "Without a U, r²SCAN+rVV10 can turn an insulating oxide or halide with moments into a metal.", "r²SCAN+rVV10 can give a metal moments that are too large, or that the real one lacks, and can choose the wrong order."], "caution": "Some of these results are doubtful; see the notes after them.", "values": {"sites": {"Fr1": {"Vzz_1e21_V_per_m2": -2.72, "asymmetry": 0.91}, "Fr2": {"Vzz_1e21_V_per_m2": 1.64, "asymmetry": 0.87}, "Cu": {"Vzz_1e21_V_per_m2": -6.66, "asymmetry": 0.0, "Vzz_axis": "at 90° to its shortest bond (to Cl)", "isotope": "63Cu", "quadrupole_coupling_size_MHz": 35.4, "highest_NQR_line_MHz": 17.7}, "Sb": {"Vzz_1e21_V_per_m2": -7.19, "asymmetry": 0.38, "isotope": "121Sb", "quadrupole_coupling_size_MHz": 94.3, "highest_NQR_line_MHz": 27.6}, "Cl1": {"Vzz_1e21_V_per_m2": 12.1, "asymmetry": 0.02, "isotope": "35Cl", "quadrupole_coupling_size_MHz": 23.8, "highest_NQR_line_MHz": 11.9}, "Cl2": {"Vzz_1e21_V_per_m2": 12.3, "asymmetry": 0.02, "isotope": "35Cl", "quadrupole_coupling_size_MHz": 24.3, "highest_NQR_line_MHz": 12.2}, "Cl3": {"Vzz_1e21_V_per_m2": 16.5, "asymmetry": 0.1, "isotope": "35Cl", "quadrupole_coupling_size_MHz": 32.6, "highest_NQR_line_MHz": 16.4}, "Cl4": {"Vzz_1e21_V_per_m2": 16.6, "asymmetry": 0.02, "isotope": "35Cl", "quadrupole_coupling_size_MHz": 32.8, "highest_NQR_line_MHz": 16.4}}}, "structure": {"cell": {"a": 13.045, "b": 7.335, "c": 13.015, "beta": 111.83}, "sites": [["Fr", "4i", 0.1227, 0, 0.3735], ["Fr", "4i", 0.3741, 0, 0.1232], ["Cu", "2a", 0, 0, 0], ["Sb", "4i", 0.2535, 0, 0.7488], ["Cl", "4i", 0.1286, 0, 0.87], ["Cl", "4i", 0.37, 0, 0.6272], ["Cl", "8j", 0.1121, 0.2247, 0.113], ["Cl", "8j", 0.1333, 0.2395, 0.6309]], "relaxed_in": "r²SCAN+rVV10", "starting_structure": "a guess, made by putting other elements into another crystal's structure, with its cell estimated from like compounds, by learned potentials and a fit to DFT's volumes"}, "ground_state": {"method": "r²SCAN+rVV10", "program": "dft", "energy_above_hull_meV_per_atom": 0, "magnetic_order": "ferromagnetic", "kind_of_order_is_decided_in_this_method": false}, "notes_on_the_results": {"notes": ["By Löwdin's projections, Cu's d orbitals hold 9.58 electrons, and dxy + dx²−y² − (dxz + dyz)/2 − dz² is −0.32, with z along the axis of Vzz. These counts move charge from anions to cations, so they compare only between sites with like neighbours, and to about 0.03 electron. A positive imbalance makes Vzz more positive, but uneven p orbitals, which aren't counted, often outweigh it.", "At Fr1, Fr2, Sb, Cl1, Cl2, Cl3 and Cl4, a coarser mesh of k-points may change the gradient by up to a quarter, or by 0.04 × 10²¹ V/m² where it is small.", "Where the asymmetry is near 1, Vzz's sign and axis say little.", "The remaining notes are on the crystal's structure and ground state.", "The magnetic order is undecided, since no order with opposed spins was tried.", "The ground state's Fermi level lies about 0.5 eV below a gap of about 2.0 eV, with 1 hole between them for every 19 atoms."]}, "run_times": {"this_property": ["r²SCAN+rVV10 single point with electric field gradients, 2 runs (19 atoms, spin-polarised): 3.0 min (192 k-points) and 11 min (375 k-points) on 16 vCPUs (Intel Xeon).", "r²SCAN+rVV10 single point (19 atoms, 192 k-points, spin-polarised): 3.8 min on 16 vCPUs (Intel Xeon).", "Together these used 4.8 vCPU-hours."]}}